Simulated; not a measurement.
{"property": "how strain changes a point defect's energies", "host": "orthorhombic NiSi", "formula": "NiSi", "defect": "In on a site of Ni", "symbol": "In_Ni", "method": "Plane-wave PAW DFT, in a supercell of 96 sites with 4×4×4 k-points, Methfessel–Paxton smearing of 0.2 eV and the defect's own symmetry, at 0 K and without vibrations, dispersion or spin–orbit coupling. It started on that site and was rattled and relaxed, and no other site was searched. PBEsol relaxed the atoms to 0.005 eV/Å without strain, and to 0.01 at each strain of the series. r²SCAN and RPBE each moved the atoms again, without strain. Each method has its own lattice and elastic constants, and its cutoff's middle is 390 eV in PBEsol, 570 eV in r²SCAN and 390 eV in RPBE. Each relaxed cell was searched for lower electronic states of that symmetry. A strained one starts from the unstrained structure and magnetic order, so another form may come lower under strain. Dipoles come from the stress less the perfect supercell's, averaged over the defect's own symmetry.", "known_error": "On about 4×4×4 k-points the main method (PBEsol, or RPBE in Fe, Co and Ni) missed 63 measured volumes of solutes and vacancies in elemental metals by just over 25% of their mean size on average, with every clear sign right, which narrowly fails a mark that was set beforehand. It was worst in iron and for both vacancies that were checked, whose contractions came out about twice the measured ones. No compound was checked. The series' departures from straight lines depend on the k-mesh, and are unsure.", "definitions": "Strain and stress are positive in tension. The conventional cell's a lies along x and its b in the plane of x and y, and tensors are listed as xx, yy, zz, yz, xz and xy. The elastic dipole is minus the formation energy's slope in the strain, with the atoms' chemical potentials fixed. The relaxation volume is that energy's slope in the pressure, where 1 Å³ is 6.24 meV/GPa. It's the crystal's change of volume at a fixed number of sites. An atom's listed neighbours are only its nearest, and may leave out bonds that are over about a tenth longer. Under biaxial strain the crystal is a film on the named plane with a free face, and under uniaxial stress a bar along the named direction with free sides, both by linear elasticity.", "notes": ["In this host the slopes under biaxial strain or uniaxial stress depend on the k-mesh, and are rough. In four repeats on a finer k-mesh in this host, a slope under biaxial strain or uniaxial stress moved by 12 to 43% of its record's largest."], "host_crystal": {"space_group": "Pnma", "a_b_c_Å": {"PBEsol": [5.099, 3.359, 5.511], "r²SCAN": [5.111, 3.345, 5.568], "RPBE": [5.213, 3.378, 5.667]}, "volume_per_atom_Å3": {"PBEsol": 11.8, "r²SCAN": 11.9, "RPBE": 12.48}, "bulk_modulus_GPa": {"PBEsol": 182, "r²SCAN": 179, "RPBE": 156}, "elastic_constants_in_PBEsol_GPa": {"C11": 294, "C12": 178, "C13": 100, "C22": 244, "C23": 165, "C33": 246, "C44": 119, "C55": 142, "C66": 141}}, "structure_in_PBEsol": {"point_group_within_0.04_Å": "m", "in_words": "One In has 6 Si at 2.52 to 2.70 Å and 4 Ni at 2.61 to 2.66 Å, and lies on a site of Ni, which in the perfect crystal has 6 neighbours at a mean 2.33 Å.", "nearest_atoms_Å": ["In 0.00 0.00 0.00", "Si -1.87 0.00 -1.68", "Si -1.04 -1.86 1.45", "Si -1.04 1.86 1.45", "Ni 2.51 0.00 0.72", "Si 1.74 1.84 -0.59", "Si 1.74 -1.84 -0.59", "Ni -2.54 0.00 0.73", "Ni -0.08 1.70 -2.05", "Ni -0.08 -1.70 -2.05", "Si 0.99 0.00 2.52"]}, "Bader_charges_and_volumes_in_PBEsol": "In +0.27 e and 15.4 Å³; the perfect host's Ni -0.57 e and 12.2 Å³; the perfect host's Si +0.57 e and 11.4 Å³", "elastic_dipole_eV": {"PBEsol": [18.7, 19.7, 13.9, 0.0, -1.1, 0.0], "r²SCAN": [19.2, 20.4, 14.1, 0.0, -1.2, 0.0], "RPBE": [17.4, 18.6, 13.0, 0.0, -1.1, 0.0]}, "relaxation_volume_Å3": {"PBEsol": 14.5, "r²SCAN": 15.3, "RPBE": 16.2}, "slopes_of_the_formation_energy": {"meV_per_%_of_biaxial_strain": {"(0 0 1)": {"PBEsol": -234, "r²SCAN": -257, "RPBE": -230}}, "meV_per_%_of_strain_under_uniaxial_stress": {"[1 0 0]": {"PBEsol": -44, "r²SCAN": -47, "RPBE": -33}}}, "agreement_of_the_methods": "Each of the defect's volumes and slopes has 3 methods. Of the 3 that aren't close to zero, they agree on every sign, and their range is a median 10% of the largest size.", "series_in_PBEsol": {"hydrostatic_pressure": {"volume_change_%": [-1.5, 0.0, 1.5], "pressure_GPa": [2.82, 0.0, -2.63], "defect": {"change_in_formation_energy_meV": [251, 0, -244], "mean_distance_from_In_to_its_6_nearest_Si_Å": [2.58, 2.594, 2.609]}}, "biaxial_strain_on_(0 0 1)": {"strain_%": [-2.0, -1.0, 0.0, 1.0, 2.0], "stress_GPa": [-6.68, -3.2, 0.0, 2.91, 5.59], "volume_change_per_unit_strain": 0.92, "defect": {"change_in_formation_energy_meV": [444, 230, 0, -230, -436], "mean_distance_from_In_to_its_6_nearest_Si_Å": [2.574, 2.584, 2.594, 2.606, 2.618]}}, "uniaxial_stress_along_[1 0 0]": {"strain_%": [-1.0, 0.0, 1.0], "stress_GPa": [-1.74, 0.0, 1.46], "volume_change_per_unit_strain": 0.32, "defect": {"change_in_formation_energy_meV": [45, 0, -47], "mean_distance_from_In_to_its_6_nearest_Si_Å": [2.592, 2.594, 2.597]}}}, "run_times": ["PBEsol relaxation, in the DFT code (96 atoms): 18 s on 32 vCPUs (Intel Xeon).", "PBEsol relaxation and search for lower states of the perfect supercell, in the DFT code (96 atoms): 40 s on 32 vCPUs (AMD EPYC).", "PBEsol relaxation and search for lower states, in the DFT code (96 atoms): 155 s on 32 vCPUs (Intel Xeon).", "PBEsol relaxations and searches for lower states under strain of the perfect supercell, in the DFT code, 3 runs (96 atoms): 86 to 167 s each on 32 vCPUs (AMD EPYC).", "PBEsol relaxations and searches for lower states under strain, in the DFT code, 3 runs (96 atoms): 265 to 495 s each on 32 vCPUs (AMD EPYC, Intel Xeon).", "r²SCAN relaxation and search for lower states of the perfect supercell, in the DFT code (96 atoms): 93 s on 32 vCPUs (AMD EPYC).", "r²SCAN relaxation and search for lower states, in the DFT code (96 atoms): 526 s on 32 vCPUs (Intel Xeon).", "RPBE relaxation and search for lower states of the perfect supercell, in the DFT code (96 atoms): 44 s on 32 vCPUs (AMD EPYC).", "RPBE relaxation and search for lower states, in the DFT code (96 atoms): 146 s on 32 vCPUs (AMD EPYC)."]}